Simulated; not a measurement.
{"formula": "CdGeAs2", "space_group": "I-42d", "property": "an insulator's onset of absorption, refractive index and limiting solar efficiency", "method": {"name": "an absorption spectrum, starting from the crystal as relaxed in r²SCAN+rVV10", "program": "dft", "settings": {"gap": "own", "wavelength": 589, "thickness": 500}, "run_in": "r²SCAN+rVV10", "by_quantity": ["optical gap: r²SCAN+rVV10 with independent particles and r²SCAN+rVV10's gap, where absorption reaches 1 per μm", "birefringence: r²SCAN+rVV10 with independent particles and r²SCAN+rVV10's gap, at long wavelengths; in size", "electronic permittivity: r²SCAN+rVV10 with independent particles and r²SCAN+rVV10's gap; a mean over directions", "refractive index: r²SCAN+rVV10 with independent particles and r²SCAN+rVV10's gap, at long wavelengths; a mean over directions"], "in_general": "Direct transitions are summed as independent particles, usually on r²SCAN's bands, and all are moved by one shift, to the chosen method's least direct gap. Excitons, local fields, phonons and spin–orbit coupling are left out. Abbe numbers are typically a quarter too high, and absorption near the edge is often only half the measured. The DFT code gives the shifted dielectric function and the gap's transitions, from few k-points, since it interpolates by k·p theory. Our own scripts work out the absorption, indices, Kane energy and a film's limiting efficiency under NREL's ASTM G173 spectrum."}, "values": {"photon_energy_at_which_absorption_reaches_1_per_μm_in_eV": "0.52 (0.36 eV above the gap)", "height_of_the_onset_of_absorption_above_the_band_gap_in_eV": 0.36, "Kane_energy_of_the_transition_across_the_least_direct_gap_in_eV": 4.75, "spread_of_the_onset_of_absorption_between_polarisations_in_eV": 0.22, "absorption_coefficient_at_589_nm_in_per_μm": 37.81, "limiting_solar_efficiency_of_a_film_500_nm_thick_in_%": 0.7, "refractive_index_at_589_nm": 3.91, "refractive_index_at_589_nm_if_that_lies_below_the_direct_gap": null, "long-wave_refractive_index_by_independent_particles": 3.9, "electronic_permittivity_by_independent_particles": 15.21, "birefringence_at_589_nm": 0.786, "birefringence_at_589_nm_if_that_lies_below_the_direct_gap": null, "long-wave_birefringence_by_independent_particles": 0.217, "Abbe_number": null}, "structure": {"cell": {"a": 5.956, "c": 11.243}, "sites": [["Cd", "4a", 0, 0, 0], ["Ge", "4b", 0, 0, 0.5], ["As", "8d", 0.2784, 0.25, 0.125]], "relaxed_in": "r²SCAN+rVV10", "starting_structure": "a calculated one from the Materials Project"}, "notes_on_the_results": {"notes": ["Optical spectrum by independent particles, in the DFT code with r²SCAN+rVV10, without excitons, local fields, phonons or spin–orbit coupling. The least direct gap is the same as in r²SCAN+rVV10, 0.16 eV. That is also its band gap.", "The transition across r²SCAN+rVV10's least direct gap, at Γ, is allowed: its Kane energy 2|p|²/m is 4.75 eV, as a mean over polarisations (0.00 across c and 14 along c).", "Averaged over polarisations, absorption reaches 1 per μm (10⁴ cm⁻¹) at 0.52 eV, which is 0.36 eV above the band gap of 0.16 eV, and 10 per μm at 1.58 eV. At 589 nm (2.10 eV) it is 38 per μm. Direct absorption that is under 1 per μm, but can still matter in a thick piece, begins at the least direct gap of 0.16 eV.", "Some polarisation reaches 1 per μm at 0.35 eV, and at 0.58 eV all of them do, a spread of 0.22 eV. By axis, it is first reached at 0.58 eV across c and 0.35 eV along c.", "Up to 7 eV, the mean ε₂ has peaks of 14 at 2.0 eV and 16 at 3.5 eV.", "With the ions held, the mean permittivity is 15.21 in the static limit, for a long-wave index of 3.90 and a birefringence of 0.217. At 589 nm the mean refractive index is 3.91 (4.16 across c and 3.37 along c), with a birefringence of 0.786. That photon's energy lies above the direct gap, so the index there is the real part of a complex one, and can change fast with the wavelength. The mean index doesn't rise from 656 nm to 486, where it is 4.28 and 3.36, so it has no Abbe number.", "Sunlight (AM1.5G) offers 69.0 mA/cm² above the band gap of 0.16 eV, of which a film 500 nm thick on a mirror, with no reflection at its front, absorbs 63.6. With only the radiative loss of a perfect absorber with that gap, the film's efficiency would be 0.7%."]}, "run_times": {"this_calculation": ["r²SCAN+rVV10 single point with independent-particle optics, 2 runs (8 atoms, 200 k-points): 46 s (1 k-point for the optics, 11 empty bands) and 14 min (37 empty bands) on 4 vCPUs (Intel Xeon)."]}}